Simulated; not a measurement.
{"step": "CH2CHCH* → C2H2* + CH2*", "face": "δ-Ni₂Si(100)", "about": "Part of a network of reactions for the thermal atomic layer deposition of Ni2Si on itself. The slab was cut from the crystal at rev-vdW-DF2's lattice (a = 5.016, b = 3.715, c = 7.040 Å), and is 6.9 Å thick, with its lowest 44% of atoms held and Ni outermost. In rev-vdW-DF2 it had the lowest surface energy, by only 1 to 3%, of 57 endings of 9 low-index faces that aren't polar, each in its smallest cell, at chemical potentials midway between those of the film's equilibria with its two neighbouring solids. In rev-vdW-DF2's tests of this slab with Cl, CO and an adatom, a finer k-mesh than the energies' moved an energy of adsorption by up to 0.007 eV (0.5%), a wider cell (where the site was the same) by 0.009 eV (0.7%), and more held layers by 0.07 eV (5.0%), where the percentages are of those energies' mean size. The film is taken to be this form of the crystal, though it may grow in another, or be amorphous.", "method": "Plane-wave PAW DFT in our DFT code. rev-vdW-DF2 made the structures and vibrations, from starts that learned potentials proposed, and r²SCAN+rVV10, optB88-vdW and RPBE are single points on those structures. optB88-vdW is close kin to rev-vdW-DF2, so their agreement shows little, and RPBE has no dispersion, so it binds large fragments too weakly. A star marks what is adsorbed. Each fragment is alone in its cell on a clean face, where a film that grows is crowded and rough. Energies are electronic, with no zero-point energy unless they say so. The slab is Ni48Si24, with its lowest 32 atoms held, in a cell of 1.05 nm² by 22.5 Å, with a dipole correction. Its k-mesh is 2×2 shifted for structures and 3×3 for energies, which are extrapolated from a Gaussian smearing of 0.2 eV. Each energy had a search for lower electronic states. rev-vdW-DF2's also tested for a magnet, and the other methods have spin only where it found one. Wavenumbers are with the slab held still, so by the reduced mass the stretch of a bond to one of its atoms is too low, by up to about half where that atom is much the lighter. Reactants and products are each at their lowest found, and apart, from runs that aren't among those timed here. Atoms count as bonded within 1.22 times the sum of their covalent radii plus 0.1 Å, and hollows of different stacking aren't told apart.", "search": "The learned potential PET-MAD began 18 scans and 40 guesses with the bonds half made, and refined the lowest, which it also tried at 24 other places. Another learned potential climbed from 32 copies of the lowest tops. DFT tried 4 of the lowest paths, and a lower one may exist. Moves between sites and conformers are taken to be faster than the step. One calculator jumped between all these structures, which is the likely cause of any warning on its trajectory's energy.", "known_errors": ["Against 15 barriers of small molecules on Ru, Rh, Ir and NiAl, derived from measurements (three are those of functionals that match molecular beams, one of them RPBE), the mean absolute error was 0.41 eV (46% of the mean size) in rev-vdW-DF2, 0.50 (55%) in r²SCAN+rVV10, 0.35 (39%) in optB88-vdW and 0.16 (18%) in RPBE. On average rev-vdW-DF2 put the 7 from the gas 0.56 eV (77%) too low, the 5 splittings on the surface 0.29 eV (31%) too low and the 3 recombinations 0.28 eV (22%) too high. In rev-vdW-DF2, 29 differences between them of over 0.2 eV (0.87 on average) were 58% off, and 86% had the right sign. So rev-vdW-DF2 missed our pass mark (0.2 eV and 25%, with differences under 50% off and 85% right in sign). RPBE met it. Trends between faces are barely tested. No measured case had a halogen, a precursor or a large ligand, or was on Mo or a silicide.", "A random 162 steps were searched again on PET-MAD alone, about three times as hard and from another seed. In rev-vdW-DF2 its top was over 0.1 eV lower (about 14% of a typical barrier) in 24, and that much higher in 11. Only 10 of the lower ones were converged saddles that lead to the products, and those were at most 0.5 eV lower.", "As a test of the program alone, VASP made r²SCAN+rVV10 single points on the same structures for 1099 steps of smaller fragments without spin. Its barriers differed from our DFT code's by a mean 0.004 eV (0.6% of their mean size), and by at most 0.03."], "outcome": "The top is a saddle that was converged on DFT's forces, with a negative curvature along its mode. DFT relaxations from its two sides gave the structures before and after it. Those could stop at 0.05 eV/Å, so either may be a shelf and no true minimum.", "top_above_the_reactants_eV": {"rev-vdW-DF2": 1.18, "r²SCAN+rVV10": 1.15, "optB88-vdW": 1.24, "RPBE": 1.3, "range": "0.15 eV, 12% of their mean size (0.09 eV without RPBE)"}, "reaction_energy_eV": {"rev-vdW-DF2": 0.59, "r²SCAN+rVV10": 0.5, "optB88-vdW": 0.61, "RPBE": 0.64, "range": "0.14 eV, 24% of their mean size (0.11 eV without RPBE)", "signs": "agree"}, "rates": {"about": "By transition-state theory, at kT/h over the highest in free energy of the top and the two sides, with no tunnelling, diffusion or count of equivalent paths. Where two fragments meet, a constant is per site, and is to be multiplied by both coverages. The adsorbate's atoms vibrate harmonically on a rigid slab, with imaginary modes and those under 50 cm⁻¹ raised to that, which understates the entropy of what is loosely bound.", "°C": [200, 300, 400], "forward": {"rev-vdW-DF2_zero_point_change_to_the_top_eV": -0.09, "rev-vdW-DF2_prefactor_over_the_top_at_300_°C_per_s": "2.4e+12", "log10_rate_constant_per_s": {"rev-vdW-DF2": [0.7, 2.7, 4.2], "r²SCAN+rVV10": [1.0, 3.0, 4.5], "optB88-vdW": [0.1, 2.3, 3.8], "RPBE": [-0.6, 1.7, 3.3], "range": [1.6, 1.3, 1.2], "range_without_RPBE": [0.9, 0.7, 0.7]}}, "backward": {"rev-vdW-DF2_zero_point_change_to_the_top_eV": 0.01, "rev-vdW-DF2_prefactor_over_the_top_at_300_°C_per_s": "3.9e+12", "log10_rate_constant_per_s": {"rev-vdW-DF2": [6.1, 7.2, 8.0], "r²SCAN+rVV10": [5.5, 6.8, 7.6], "optB88-vdW": [5.8, 7.0, 7.8], "RPBE": [5.4, 6.7, 7.5], "range": [0.7, 0.5, 0.5], "range_without_RPBE": [0.6, 0.4, 0.4]}}}, "in_rev-vdW-DF2": {"apart": {"CH2CHCH*": "C to 1 Ni and 1 Si; C to 1 Ni (×2)", "CH2*": "C to 1 Ni and 1 Si", "C2H2*": "C to 2 Ni and 1 Si (×2)"}, "along_the_path": {"before": {"eV_against_the_top_on_the_structures_mesh": -1.07, "parting_C3–C5_Å": 1.48, "bonded": "C to 1 Ni and 1 Si; C to 1 Ni (×2)"}, "top": {"eV_against_the_top_on_the_structures_mesh": 0.0, "parting_C3–C5_Å": 2.06, "bonded": "C to 1 Ni and 1 Si (×2); C to 2 Ni"}, "after": {"eV_against_the_top_on_the_structures_mesh": -0.18, "parting_C3–C5_Å": 2.76, "bonded": "C to 1 Ni and 1 Si (×2); C to 2 Ni"}}, "at_the_top": {"bonds_to_the_slab_Å": {"C1–Si(s)": [1.9], "C1–Ni(s)": [1.99], "C3–Ni(s)": [1.92, 2.14], "C5–Si(s)": [1.9], "C5–Ni(s)": [2.01]}, "own_bonds_Å": {"C1–H2": 1.1, "C1–C3": 1.42, "C3–H4": 1.1, "C5–H6": 1.09, "C5–H7": 1.1}, "bader_charge_e": -1.61, "bader_charges_e": {"C1": -0.78, "H2": 0.04, "C3": -0.23, "H4": 0.05, "C5": -0.81, "H6": 0.07, "H7": 0.05}, "work_function_eV": {"clean": 4.95, "with_it": 4.46}, "d_band_centre_of_the_bonded_atoms_when_clean_eV": -1.33, "largest_move_of_a_slab_atom_Å": 0.76, "wavenumbers_cm-1": "263i 206 328 349 427 466 533 578 607 721 815 867 935 1049 1180 1212 1317 2961 2978 3002 3065", "structure_Å": "C1 0.00 0.00 1.15; H2 0.43 -0.62 1.95; C3 -0.29 1.36 1.43; H4 -0.08 1.72 2.45; C5 -2.29 1.78 1.16; H6 -2.40 0.83 1.70; H7 -2.72 2.60 1.76; Si(s) -0.29 -0.79 -0.55; Ni(s) 1.29 1.02 0.04; Ni(s) -0.81 2.80 0.27; Si(s) -2.83 1.61 -0.65"}}, "notes_on_the_results": {"doubts": ["The top moves an atom of the slab by 0.76 Å, so it doesn't simply lie on the face as that was cut."]}, "run_times": ["a search for a fragment's poses with the learned potential PET-MAD (79 atoms): 329 s on 16 vCPUs (AMD EPYC).", "a search for a step's saddles with the learned potential PET-MAD (79 atoms): 1,017 s on 16 vCPUs (AMD EPYC).", "rev-vdW-DF2 search for a saddle and its ends in our DFT code, with the learned potential PET-MAD choosing the steps, 2 runs (79 atoms): 271 to 573 s each on 16 vCPUs (AMD EPYC).", "rev-vdW-DF2 relaxation of a slab in our DFT code (72 atoms): 23 s on 16 vCPUs (AMD EPYC).", "rev-vdW-DF2 single point on a slab in our DFT code, with a search for lower electronic states, 3 runs (72 to 79 atoms): 21 to 670 s each on 16 vCPUs (AMD EPYC, Intel Xeon).", "r²SCAN+rVV10 single point on a slab in our DFT code, with a search for lower electronic states, 2 runs (72 to 79 atoms): 89 to 166 s each on 16 vCPUs (AMD EPYC).", "optB88-vdW single point on a slab in our DFT code, with a search for lower electronic states, 2 runs (72 to 79 atoms): 32 to 65 s each on 16 vCPUs (AMD EPYC).", "RPBE single point on a slab in our DFT code, with a search for lower electronic states, 2 runs (72 to 79 atoms): 26 to 33 s each on 16 vCPUs (AMD EPYC).", "searches for saddles and their ends with a learned potential, and not DFT (79 atoms): 29 s on one shared H100.", "rev-vdW-DF2 force constants of an adsorbate by finite differences in our DFT code, 2 runs (79 atoms): 342 to 508 s each on 16 vCPUs (AMD EPYC, Intel Xeon)."]}